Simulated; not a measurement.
{"series": "abstraction by a radical, as the face changes (reaction: SiH₃(g) + H* → SiH₄(g); crystal: Si; cover of the other sites: H)", "what_changes": "the face", "about": "These values are gathered from the members' own records, and the series may have further members that aren't given here. A pair of members is compared in the methods that have both. The methods disagree on it if two put it in opposite orders, each by more than any stated margin, and it's otherwise too close to tell if one is within that margin. Signs are counted likewise. A percentage is null where the mean size is within the margin. Agreement between methods doesn't show that they're right.", "quantities": [{"quantity": "the barrier from the lowest earlier minimum on the surface to the saddle, in eV", "methods_and_checks": ["Plane-wave PAW DFT on slabs in the DFT code, with no zero-point terms. A learned potential proposed the structures, r²SCAN+rVV10 converged them, and any other method is a single point on those. This sort of step missed our check against measurements. Against 3 measured activation energies for an H atom to take hydrogen from silicon or diamond, with zero-point terms added and the lowest of our mechanisms for each, r²SCAN+rVV10 was off by 0.15 eV on average (131% of their mean size), and too low in each. Most of that error is diamond's, as silicon has almost no barrier. RPBE has no dispersion term, so can put a state that dispersion binds, as it does a large adsorbed molecule, far too high. The methods' agreement is therefore also counted without it. A value “on a cluster” is a hybrid's on the slab, corrected to the named method on a cluster that is cut from it, and so isn't independent of that hybrid's."], "members": [{"member": "(001)-2×1 with rebonded SB steps, at a surface Si atom that is rebonded to a step", "note": "Its own record lists a doubt. It counts from the gas bound at another site.", "r²SCAN+rVV10": 0.55, "CCSD(T) on a cluster": 0.56, "HSE06-D3(BJ)": 0.6, "rev-vdW-DF2": 0.51, "RPBE": 0.18, "ωB97M-V on a cluster": 0.6}, {"member": "(001)-2×1 with unrebonded SB steps, at a surface Si atom at a step's edge", "note": "Its own record lists a doubt.", "r²SCAN+rVV10": 0.26, "CCSD(T) on a cluster": 0.18, "HSE06-D3(BJ)": 0.23, "rev-vdW-DF2": 0.28, "RPBE": 0.19, "ωB97M-V on a cluster": 0.22}, {"member": "(001)-2×1, at a surface Si atom", "note": "Its own record lists a doubt.", "r²SCAN+rVV10": 0.06, "CCSD(T) on a cluster": 0.24, "HSE06-D3(BJ)": 0.08, "rev-vdW-DF2": 0.02, "RPBE": -0.01, "ωB97M-V": 0.2}, {"member": "(110), at a surface Si atom", "note": "A path with no barrier was found."}], "agreement": {"margin": 0.03, "all methods but CCSD(T) on a cluster and RPBE and ωB97M-V on a cluster": {"on_each_member's_sign": {"agree": 2, "disagree": 0, "too_close_to_tell": 1}, "on_each_pair's_order": {"agree": 3, "disagree": 0}}, "all methods": {"on_each_member's_sign": {"agree": 2, "disagree": 0, "too_close_to_tell": 1}, "on_each_pair's_order": {"agree": 1, "disagree": 1, "too_close_to_tell": 1}}, "HSE06-D3(BJ) against r²SCAN+rVV10": {"on_each_member's_sign": {"agree": 3, "disagree": 0}, "on_each_pair's_order": {"agree": 3, "disagree": 0}, "mean_difference": 0.0133, "mean_absolute_difference_as_percent_of_the_mean_size": 11.5, "mean_absolute_difference_in_changes_between_members_as_percent_of_their_mean_size": 16.3}, "rev-vdW-DF2 against r²SCAN+rVV10": {"on_each_member's_sign": {"agree": 2, "disagree": 0, "too_close_to_tell": 1}, "on_each_pair's_order": {"agree": 3, "disagree": 0}, "mean_difference": -0.02, "mean_absolute_difference_as_percent_of_the_mean_size": 11.5, "mean_absolute_difference_in_changes_between_members_as_percent_of_their_mean_size": 12.2}, "CCSD(T) on a cluster against r²SCAN+rVV10": {"on_each_member's_sign": {"agree": 3, "disagree": 0}, "on_each_pair's_order": {"agree": 2, "disagree": 1}, "mean_difference": 0.0367, "mean_absolute_difference_as_percent_of_the_mean_size": 31.0, "mean_absolute_difference_in_changes_between_members_as_percent_of_their_mean_size": 53.1}, "RPBE against r²SCAN+rVV10": {"on_each_member's_sign": {"agree": 2, "disagree": 0, "too_close_to_tell": 1}, "on_each_pair's_order": {"agree": 2, "disagree": 0, "too_close_to_tell": 1}, "mean_difference": -0.17, "mean_absolute_difference_as_percent_of_the_mean_size": 58.6, "mean_absolute_difference_in_changes_between_members_as_percent_of_their_mean_size": 61.2}, "ωB97M-V on a cluster against r²SCAN+rVV10": {"on_each_member's_sign": {"agree": 2, "disagree": 0}, "on_each_pair's_order": {"agree": 1, "disagree": 0}, "mean_difference": 0.005, "mean_absolute_difference_as_percent_of_the_mean_size": 11.1, "mean_absolute_difference_in_changes_between_members_as_percent_of_their_mean_size": 31.0}}}, {"quantity": "the largest rise on the whole way from the reactants to the products, any desorption included, in eV", "methods_and_checks": ["Plane-wave PAW DFT on slabs in the DFT code, with no zero-point terms. A learned potential proposed the structures, r²SCAN+rVV10 converged them, and any other method is a single point on those. This sort of step missed our check against measurements. Against 3 measured activation energies for an H atom to take hydrogen from silicon or diamond, with zero-point terms added and the lowest of our mechanisms for each, r²SCAN+rVV10 was off by 0.15 eV on average (131% of their mean size), and too low in each. Most of that error is diamond's, as silicon has almost no barrier. RPBE has no dispersion term, so can put a state that dispersion binds, as it does a large adsorbed molecule, far too high. The methods' agreement is therefore also counted without it. A value “on a cluster” is a hybrid's on the slab, corrected to the named method on a cluster that is cut from it, and so isn't independent of that hybrid's."], "members": [{"member": "(001)-2×1 with rebonded SB steps, at a surface Si atom that is rebonded to a step", "note": "Its own record lists a doubt. It counts from the gas bound at another site.", "r²SCAN+rVV10": 0.55, "CCSD(T) on a cluster": 0.56, "HSE06-D3(BJ)": 0.6, "rev-vdW-DF2": 0.51, "RPBE": 0.18, "ωB97M-V on a cluster": 0.6}, {"member": "(001)-2×1 with unrebonded SB steps, at a surface Si atom at a step's edge", "note": "Its own record lists a doubt.", "r²SCAN+rVV10": 0.26, "CCSD(T) on a cluster": 0.27, "HSE06-D3(BJ)": 0.33, "rev-vdW-DF2": 0.28, "RPBE": 0.2, "ωB97M-V on a cluster": 0.29}, {"member": "(001)-2×1, at a surface Si atom", "note": "Its own record lists a doubt.", "r²SCAN+rVV10": 0.22, "CCSD(T) on a cluster": 0.28, "HSE06-D3(BJ)": 0.34, "rev-vdW-DF2": 0.23, "RPBE": 0.17, "ωB97M-V": 0.3}, {"member": "(110), at a surface Si atom", "note": "A path with no barrier was found. The rise from the adsorbed complex is unknown."}], "agreement": {"margin": 0.03, "all methods but CCSD(T) on a cluster and RPBE and ωB97M-V on a cluster": {"on_each_member's_sign": {"agree": 3, "disagree": 0}, "on_each_pair's_order": {"agree": 2, "disagree": 0, "too_close_to_tell": 1}}, "all methods": {"on_each_member's_sign": {"agree": 3, "disagree": 0}, "on_each_pair's_order": {"agree": 0, "disagree": 0, "too_close_to_tell": 3}}, "HSE06-D3(BJ) against r²SCAN+rVV10": {"on_each_member's_sign": {"agree": 3, "disagree": 0}, "on_each_pair's_order": {"agree": 2, "disagree": 0, "too_close_to_tell": 1}, "mean_difference": 0.08, "mean_absolute_difference_as_percent_of_the_mean_size": 23.3, "mean_absolute_difference_in_changes_between_members_as_percent_of_their_mean_size": 21.2}, "rev-vdW-DF2 against r²SCAN+rVV10": {"on_each_member's_sign": {"agree": 3, "disagree": 0}, "on_each_pair's_order": {"agree": 3, "disagree": 0}, "mean_difference": -0.00333, "mean_absolute_difference_as_percent_of_the_mean_size": 6.8, "mean_absolute_difference_in_changes_between_members_as_percent_of_their_mean_size": 18.2}, "CCSD(T) on a cluster against r²SCAN+rVV10": {"on_each_member's_sign": {"agree": 3, "disagree": 0}, "on_each_pair's_order": {"agree": 2, "disagree": 0, "too_close_to_tell": 1}, "mean_difference": 0.0267, "mean_absolute_difference_as_percent_of_the_mean_size": 7.8, "mean_absolute_difference_in_changes_between_members_as_percent_of_their_mean_size": 15.2}, "RPBE against r²SCAN+rVV10": {"on_each_member's_sign": {"agree": 3, "disagree": 0}, "on_each_pair's_order": {"agree": 0, "disagree": 0, "too_close_to_tell": 3}, "mean_difference": -0.16, "mean_absolute_difference_as_percent_of_the_mean_size": 46.6, "mean_absolute_difference_in_changes_between_members_as_percent_of_their_mean_size": 97.0}, "ωB97M-V on a cluster against r²SCAN+rVV10": {"on_each_member's_sign": {"agree": 2, "disagree": 0}, "on_each_pair's_order": {"agree": 1, "disagree": 0}, "mean_difference": 0.04, "mean_absolute_difference_as_percent_of_the_mean_size": 9.9, "mean_absolute_difference_in_changes_between_members_as_percent_of_their_mean_size": 6.9}}}, {"quantity": "the saddle's energy from the gas, in eV", "methods_and_checks": ["Plane-wave PAW DFT on slabs in the DFT code, with no zero-point terms. A learned potential proposed the structures, r²SCAN+rVV10 converged them, and any other method is a single point on those. This sort of step missed our check against measurements. Against 3 measured activation energies for an H atom to take hydrogen from silicon or diamond, with zero-point terms added and the lowest of our mechanisms for each, r²SCAN+rVV10 was off by 0.15 eV on average (131% of their mean size), and too low in each. Most of that error is diamond's, as silicon has almost no barrier. RPBE has no dispersion term, so can put a state that dispersion binds, as it does a large adsorbed molecule, far too high. The methods' agreement is therefore also counted without it. A value “on a cluster” is a hybrid's on the slab, corrected to the named method on a cluster that is cut from it, and so isn't independent of that hybrid's."], "members": [{"member": "(001)-2×1 with rebonded SB steps, at a surface Si atom that is rebonded to a step", "note": "Its own record lists a doubt.", "r²SCAN+rVV10": -0.11, "CCSD(T) on a cluster": -0.04, "HSE06-D3(BJ)": -0.23, "rev-vdW-DF2": -0.19, "RPBE": 0.12, "ωB97M-V on a cluster": -0.08}, {"member": "(001)-2×1 with unrebonded SB steps, at a surface Si atom at a step's edge", "note": "Its own record lists a doubt.", "r²SCAN+rVV10": -0.17, "CCSD(T) on a cluster": -0.11, "HSE06-D3(BJ)": -0.3, "rev-vdW-DF2": -0.23, "RPBE": 0.2, "ωB97M-V on a cluster": -0.15}, {"member": "(001)-2×1, at a surface Si atom", "note": "Its own record lists a doubt.", "r²SCAN+rVV10": -0.14, "CCSD(T) on a cluster": -0.02, "HSE06-D3(BJ)": -0.26, "rev-vdW-DF2": -0.2, "RPBE": 0.17, "ωB97M-V": -0.07}, {"member": "(110), at a surface Si atom", "note": "A path with no barrier was found."}], "agreement": {"margin": 0.03, "all methods but CCSD(T) on a cluster and RPBE and ωB97M-V on a cluster": {"on_each_member's_sign": {"agree": 3, "disagree": 0}, "on_each_pair's_order": {"agree": 1, "disagree": 0, "too_close_to_tell": 2}}, "all methods": {"on_each_member's_sign": {"agree": 0, "disagree": 3}, "on_each_pair's_order": {"agree": 0, "disagree": 1, "too_close_to_tell": 2}}, "HSE06-D3(BJ) against r²SCAN+rVV10": {"on_each_member's_sign": {"agree": 3, "disagree": 0}, "on_each_pair's_order": {"agree": 1, "disagree": 0, "too_close_to_tell": 2}, "mean_difference": -0.123, "mean_absolute_difference_as_percent_of_the_mean_size": 88.1, "mean_absolute_difference_in_changes_between_members_as_percent_of_their_mean_size": 16.7}, "rev-vdW-DF2 against r²SCAN+rVV10": {"on_each_member's_sign": {"agree": 3, "disagree": 0}, "on_each_pair's_order": {"agree": 1, "disagree": 0, "too_close_to_tell": 2}, "mean_difference": -0.0667, "mean_absolute_difference_as_percent_of_the_mean_size": 47.6, "mean_absolute_difference_in_changes_between_members_as_percent_of_their_mean_size": 33.3}, "CCSD(T) on a cluster against r²SCAN+rVV10": {"on_each_member's_sign": {"agree": 2, "disagree": 0, "too_close_to_tell": 1}, "on_each_pair's_order": {"agree": 1, "disagree": 0, "too_close_to_tell": 2}, "mean_difference": 0.0833, "mean_absolute_difference_as_percent_of_the_mean_size": 59.5, "mean_absolute_difference_in_changes_between_members_as_percent_of_their_mean_size": 100.0}, "RPBE against r²SCAN+rVV10": {"on_each_member's_sign": {"agree": 0, "disagree": 3}, "on_each_pair's_order": {"agree": 0, "disagree": 1, "too_close_to_tell": 2}, "mean_difference": 0.303, "mean_absolute_difference_as_percent_of_the_mean_size": 216.7, "mean_absolute_difference_in_changes_between_members_as_percent_of_their_mean_size": 233.3}, "ωB97M-V on a cluster against r²SCAN+rVV10": {"on_each_member's_sign": {"agree": 2, "disagree": 0}, "on_each_pair's_order": {"agree": 1, "disagree": 0}, "mean_difference": 0.025, "mean_absolute_difference_as_percent_of_the_mean_size": 17.9, "mean_absolute_difference_in_changes_between_members_as_percent_of_their_mean_size": 16.7}}}, {"quantity": "the adsorption energy, in eV", "methods_and_checks": ["Plane-wave PAW DFT on slabs in the DFT code, with no zero-point terms. A learned potential proposed the structures, r²SCAN+rVV10 converged them, and any other method is a single point on those. This sort of step missed our check against measurements. Against 3 measured activation energies for an H atom to take hydrogen from silicon or diamond, with zero-point terms added and the lowest of our mechanisms for each, r²SCAN+rVV10 was off by 0.15 eV on average (131% of their mean size), and too low in each. Most of that error is diamond's, as silicon has almost no barrier. RPBE has no dispersion term, so can put a state that dispersion binds, as it does a large adsorbed molecule, far too high. The methods' agreement is therefore also counted without it. A value “on a cluster” is a hybrid's on the slab, corrected to the named method on a cluster that is cut from it, and so isn't independent of that hybrid's."], "members": [{"member": "(001)-2×1 with rebonded SB steps, at a surface Si atom that is rebonded to a step", "note": "Its own record lists a doubt.", "r²SCAN+rVV10": -0.66, "CCSD(T) on a cluster": -0.6, "HSE06-D3(BJ)": -0.83, "rev-vdW-DF2": -0.71, "RPBE": -0.07, "ωB97M-V on a cluster": -0.68}, {"member": "(001)-2×1 with unrebonded SB steps, at a surface Si atom at a step's edge", "note": "Its own record lists a doubt.", "r²SCAN+rVV10": -0.43, "CCSD(T) on a cluster": -0.29, "HSE06-D3(BJ)": -0.53, "rev-vdW-DF2": -0.5, "RPBE": 0.01, "ωB97M-V on a cluster": -0.37}, {"member": "(001)-2×1, at a surface Si atom", "note": "Its own record lists a doubt.", "r²SCAN+rVV10": -0.2, "CCSD(T) on a cluster": -0.26, "HSE06-D3(BJ)": -0.34, "rev-vdW-DF2": -0.22, "RPBE": 0.17, "ωB97M-V": -0.27}, {"member": "(110), at a surface Si atom", "note": "Its own record lists a doubt.", "r²SCAN+rVV10": -0.28, "CCSD(T) on a cluster": -0.1, "HSE06-D3(BJ)": -0.34, "rev-vdW-DF2": -0.34, "RPBE": 0.05, "ωB97M-V on a cluster": -0.18}], "agreement": {"margin": 0.03, "all methods but CCSD(T) on a cluster and RPBE and ωB97M-V on a cluster": {"on_each_member's_sign": {"agree": 4, "disagree": 0}, "on_each_pair's_order": {"agree": 5, "disagree": 0, "too_close_to_tell": 1}}, "all methods": {"on_each_member's_sign": {"agree": 1, "disagree": 2, "too_close_to_tell": 1}, "on_each_pair's_order": {"agree": 4, "disagree": 1, "too_close_to_tell": 1}}, "HSE06-D3(BJ) against r²SCAN+rVV10": {"on_each_member's_sign": {"agree": 4, "disagree": 0}, "on_each_pair's_order": {"agree": 5, "disagree": 0, "too_close_to_tell": 1}, "mean_difference": -0.117, "mean_absolute_difference_as_percent_of_the_mean_size": 29.9, "mean_absolute_difference_in_changes_between_members_as_percent_of_their_mean_size": 24.2}, "rev-vdW-DF2 against r²SCAN+rVV10": {"on_each_member's_sign": {"agree": 4, "disagree": 0}, "on_each_pair's_order": {"agree": 6, "disagree": 0}, "mean_difference": -0.05, "mean_absolute_difference_as_percent_of_the_mean_size": 12.7, "mean_absolute_difference_in_changes_between_members_as_percent_of_their_mean_size": 10.5}, "CCSD(T) on a cluster against r²SCAN+rVV10": {"on_each_member's_sign": {"agree": 4, "disagree": 0}, "on_each_pair's_order": {"agree": 4, "disagree": 1, "too_close_to_tell": 1}, "mean_difference": 0.08, "mean_absolute_difference_as_percent_of_the_mean_size": 28.0, "mean_absolute_difference_in_changes_between_members_as_percent_of_their_mean_size": 52.3}, "RPBE against r²SCAN+rVV10": {"on_each_member's_sign": {"agree": 1, "disagree": 2, "too_close_to_tell": 1}, "on_each_pair's_order": {"agree": 6, "disagree": 0}, "mean_difference": 0.432, "mean_absolute_difference_as_percent_of_the_mean_size": 110.2, "mean_absolute_difference_in_changes_between_members_as_percent_of_their_mean_size": 55.6}, "ωB97M-V on a cluster against r²SCAN+rVV10": {"on_each_member's_sign": {"agree": 3, "disagree": 0}, "on_each_pair's_order": {"agree": 3, "disagree": 0}, "mean_difference": 0.0467, "mean_absolute_difference_as_percent_of_the_mean_size": 13.1, "mean_absolute_difference_in_changes_between_members_as_percent_of_their_mean_size": 31.6}}}, {"quantity": "the reaction energy, in eV", "methods_and_checks": ["Plane-wave PAW DFT on slabs in the DFT code, with no zero-point terms. A learned potential proposed the structures, r²SCAN+rVV10 converged them, and any other method is a single point on those. This sort of step missed our check against measurements. Against 3 measured activation energies for an H atom to take hydrogen from silicon or diamond, with zero-point terms added and the lowest of our mechanisms for each, r²SCAN+rVV10 was off by 0.15 eV on average (131% of their mean size), and too low in each. Most of that error is diamond's, as silicon has almost no barrier. RPBE has no dispersion term, so can put a state that dispersion binds, as it does a large adsorbed molecule, far too high. The methods' agreement is therefore also counted without it. A value “on a cluster” is a hybrid's on the slab, corrected to the named method on a cluster that is cut from it, and so isn't independent of that hybrid's."], "members": [{"member": "(001)-2×1 with rebonded SB steps, at a surface Si atom that is rebonded to a step", "note": "Its own record lists a doubt.", "r²SCAN+rVV10": -0.49, "CCSD(T) on a cluster": -0.54, "HSE06-D3(BJ)": -0.54, "rev-vdW-DF2": -0.53, "RPBE": -0.52, "ωB97M-V on a cluster": -0.54}, {"member": "(001)-2×1 with unrebonded SB steps, at a surface Si atom at a step's edge", "note": "Its own record lists a doubt.", "r²SCAN+rVV10": -0.52, "CCSD(T) on a cluster": -0.57, "HSE06-D3(BJ)": -0.56, "rev-vdW-DF2": -0.55, "RPBE": -0.57, "ωB97M-V on a cluster": -0.58}, {"member": "(001)-2×1, at a surface Si atom", "note": "Its own record lists a doubt.", "r²SCAN+rVV10": -0.49, "CCSD(T) on a cluster": -0.47, "HSE06-D3(BJ)": -0.54, "rev-vdW-DF2": -0.53, "RPBE": -0.53, "ωB97M-V": -0.48}, {"member": "(110), at a surface Si atom", "note": "Its own record lists a doubt.", "r²SCAN+rVV10": -0.51, "CCSD(T) on a cluster": -0.55, "HSE06-D3(BJ)": -0.55, "rev-vdW-DF2": -0.54, "RPBE": -0.55, "ωB97M-V on a cluster": -0.56}], "agreement": {"margin": 0.03, "all methods but CCSD(T) on a cluster and RPBE and ωB97M-V on a cluster": {"on_each_member's_sign": {"agree": 4, "disagree": 0}, "on_each_pair's_order": {"agree": 0, "disagree": 0, "too_close_to_tell": 6}}, "all methods": {"on_each_member's_sign": {"agree": 4, "disagree": 0}, "on_each_pair's_order": {"agree": 0, "disagree": 0, "too_close_to_tell": 6}}, "HSE06-D3(BJ) against r²SCAN+rVV10": {"on_each_member's_sign": {"agree": 4, "disagree": 0}, "on_each_pair's_order": {"agree": 0, "disagree": 0, "too_close_to_tell": 6}, "mean_difference": -0.045, "mean_absolute_difference_as_percent_of_the_mean_size": 9.0, "mean_absolute_difference_in_changes_between_members_as_percent_of_their_mean_size": null}, "rev-vdW-DF2 against r²SCAN+rVV10": {"on_each_member's_sign": {"agree": 4, "disagree": 0}, "on_each_pair's_order": {"agree": 0, "disagree": 0, "too_close_to_tell": 6}, "mean_difference": -0.035, "mean_absolute_difference_as_percent_of_the_mean_size": 7.0, "mean_absolute_difference_in_changes_between_members_as_percent_of_their_mean_size": null}, "CCSD(T) on a cluster against r²SCAN+rVV10": {"on_each_member's_sign": {"agree": 4, "disagree": 0}, "on_each_pair's_order": {"agree": 0, "disagree": 0, "too_close_to_tell": 6}, "mean_difference": -0.03, "mean_absolute_difference_as_percent_of_the_mean_size": 8.0, "mean_absolute_difference_in_changes_between_members_as_percent_of_their_mean_size": null}, "RPBE against r²SCAN+rVV10": {"on_each_member's_sign": {"agree": 4, "disagree": 0}, "on_each_pair's_order": {"agree": 0, "disagree": 0, "too_close_to_tell": 6}, "mean_difference": -0.04, "mean_absolute_difference_as_percent_of_the_mean_size": 8.0, "mean_absolute_difference_in_changes_between_members_as_percent_of_their_mean_size": null}, "ωB97M-V on a cluster against r²SCAN+rVV10": {"on_each_member's_sign": {"agree": 3, "disagree": 0}, "on_each_pair's_order": {"agree": 0, "disagree": 0, "too_close_to_tell": 3}, "mean_difference": -0.0533, "mean_absolute_difference_as_percent_of_the_mean_size": 10.5, "mean_absolute_difference_in_changes_between_members_as_percent_of_their_mean_size": null}}}]}